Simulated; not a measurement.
{"formula": "BaOs(PO4)2", "space_group": "C2/m", "property": "magnetic ground state among collinear orders", "method": {"name": "r²SCAN", "program": "dft", "known_error": "On insulators without a U in our tests, it told rightly whether a magnet has a net moment or is an antiferromagnet in 124 of 135, missed measured ordered moments by 0.4 μB on average, and gave an order to 9 of 22 that really have none. Its competing phases and elements may have used any of our builds. Put on one zero, their energies agreed within 0.13 meV per atom in nine of ten, but about one magnetic run in fifty ended in another state."}, "notes": ["The moments are spins alone, and a site's is that within a sphere whose radius is about 0.4 of its atom's shortest bond. That holds only a third to three quarters of a 4d or 5d ion's spin.", "A label such as O1 counts that element's sites, in the structure's order.", "The values with spin–orbit coupling rest on a further run, with no atom moved and the spins started along c. All the others leave it out.", "With spin–orbit coupling a gap in r²SCAN is usually too narrow, so it needn't be nearer the real one than the gap without.", "The magnetic orders were compared without spin–orbit coupling, which is strong on Os, and can change which is lowest."], "caution": "Some of these results are doubtful; see the notes after them.", "structure": {"cell": {"a": 8.129, "b": 5.242, "c": 7.807, "beta": 95.17}, "sites": [["Ba", "2a", 0, 0, 0], ["Os", "2c", 0, 0, 0.5], ["P", "4i", 0.3714, 0, 0.7026], ["O", "4i", 0.2404, 0, 0.5483], ["O", "4i", 0.3118, 0, 0.8804], ["O", "8j", 0.0188, 0.2585, 0.3122]], "relaxed_in": "r²SCAN", "starting_structure": "a calculated one, made by putting other elements into a structure from the Materials Project or the Crystallography Open Database and relaxing it with the learned potential PET-OMat"}, "values": {"magnetic_order": "antiferromagnetic", "kind_of_order_is_decided_in_this_method": true, "net_moment_μB_per_formula_unit": 0.0, "site_moments_μB": {"Os": [0.96, -0.96], "O1": [0.07, -0.07], "O3": [0.03, -0.03]}, "with_spin_orbit": {"sizes_of_spin_moments_μB": {"Os": 0.92}}, "without_it_on_the_same_k_points": {"sizes_of_spin_moments_μB": {"Os": 0.96}}, "list_of_orders": [{"order": "the ground state's order (spins opposed in half of the Os–Os pairs at 4.83 Å and none at 7.82 Å)", "energy_meV_per_magnetic_atom": -11.7}, {"order": "spins opposed in half of the Os–Os pairs at 4.83 Å and all at 7.82 Å", "energy_meV_per_magnetic_atom": -11.7}, {"order": "spins opposed in all of the Os–Os pairs at 4.83 Å and all at 7.82 Å", "energy_meV_per_magnetic_atom": -7.7}, {"order": "spins opposed in all of the Os–Os pairs at 4.83 Å and none at 7.82 Å", "energy_meV_per_magnetic_atom": -7.6}, {"order": "parallel spins", "energy_meV_per_magnetic_atom": 0}]}, "ground_state": {"method": "r²SCAN", "program": "dft", "energy_above_hull_meV_per_atom": 4}, "notes_on_the_results": {"notes": ["By their coarse meshes of k-points, the list's energies can be several meV off.", "Spins are opposed in half of the Os–Os pairs at 4.84 Å and in all at 5.24 Å. The spins form alternating (110) layers, 4.4 Å apart.", "This is the lowest state found from seven collinear starts. The list's distances and energies, per Os, are from rougher runs with fewer k-points, on the structure relaxed from parallel spins. With the two compared states relaxed and with the full k-points, this state lies 12.3 meV per Os below parallel spins. The list leaves out further states, from −0.1 up.", "Without a U, the gap in r²SCAN of a compound with moments on an open d shell can be several times too narrow.", "By the formula's charges, its Os has four 5d electrons, and in an octahedron spin–orbit coupling usually leaves such an ion with no moment (J = 0). So the real crystal may well have no moments on Os, and no order of them. In our tests K₂OsBr₆ and Ba₂YIrO₆ kept their moments even with the coupling, though both are really non-magnetic (Warzanowski et al., doi:10.1103/PhysRevB.108.125120, 2023; and Hammerath et al., arXiv:1707.06027, 2017)."]}}